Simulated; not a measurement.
{"formula": "Cs2ZnO2", "space_group": "P2_1/c", "property": "refractive index and optical absorption", "method": {"name": "r²SCAN by independent particles, moved to HSE06's gap, without excitons, local fields, phonons or spin–orbit coupling", "program": "dft", "known_error": "In our tests on 54 crystals with direct gaps over 1.2 eV, it missed the refractive index measured below the gap by 3% on average, while Abbe numbers were about a quarter too high, and absorption near the edge was often only half the measured."}, "notes": ["The onsets share the error of HSE06's gap. In our tests on 31 oxides and halides of Zn, Cd, Ga, In, Ge, Sn or Sb, HSE06's gap was nearly always narrower than the measured one, by 0.55 eV on average.", "The remaining notes are on the crystal's structure and ground state.", "The gap of an oxide of Zn, Cd, In or tetravalent Sn in r²SCAN is often half the real one."], "structure": {"cell": {"a": 9.866, "b": 6.62, "c": 16.411, "beta": 117.3}, "sites": [["Cs", "4e", 0.0716, 0.0761, 0.1207], ["Cs", "4e", 0.1778, 0.5895, 0.2593], ["Cs", "4e", 0.3554, 0.6748, 0.5239], ["Cs", "4e", 0.4255, 0.1391, 0.6617], ["Zn", "4e", 0.0851, 0.0553, 0.4599], ["Zn", "4e", 0.2536, 0.1326, 0.3721], ["O", "4e", 0.1186, 0.588, 0.8614], ["O", "4e", 0.1302, 0.6175, 0.069], ["O", "4e", 0.2287, 0.2235, 0.9677], ["O", "4e", 0.3556, 0.1905, 0.3053]], "relaxed_in": "r²SCAN", "starting_structure": "a calculated one from the Materials Project"}, "values": {"refractive_index_at_long_wavelengths": 1.82, "electronic_permittivity": 3.32, "refractive_index_at_589_nm": 1.87, "refractive_index_at_589_nm_by_polarisation": {"along b": 1.86, "at 45° from c": 1.86, "at 18° from a": 1.89}, "birefringence_at_long_wavelengths": 0.03, "birefringence_at_589_nm": 0.032, "abbe_number": 21, "onset_of_direct_absorption_at_1_per_μm_eV": 3.31, "onset_above_band_gap_eV": 0.18, "onset_of_direct_absorption_at_10_per_μm_eV": 4.51, "direct_absorption_at_589_nm_per_μm": 0, "efficiency_of_an_ideal_solar_cell_0.5_μm_thick_by_direct_absorption_percent": 2.1}, "ground_state": {"method": "r²SCAN", "program": "dft", "energy_above_hull_meV_per_atom": 0, "magnetic_order": "none"}, "notes_on_the_results": {"notes": ["Every transition is moved up by 0.91 eV, which makes the least direct gap 3.16 eV, as in HSE06. The band gap in HSE06 is 3.13 eV, and without phonons nothing is absorbed between the two.", "The transition across r²SCAN's least direct gap, at Γ, is weak: its Kane energy 2|p|²/m is 0.21 eV, as a mean over polarisations. That is summed over the 2 transitions within about 0.03 eV of the lowest. The first transition at that point whose mean Kane energy is 1 eV or more lies 2.55 eV higher.", "Some polarisation reaches 1 per μm at 3.26 eV, and at 3.56 eV all of them do, a spread of 0.30 eV. The first polarisation lies along b and the last at 28° from c, 90° apart.", "Up to 10 eV, the mean ε₂, smoothed by 0.1 eV, has peaks of 2.5 at 6.1 eV and 2.5 at 7.5 eV.", "Sunlight (AM1.5G) offers 1.3 mA/cm² above the band gap of 3.13 eV, of which a film 500 nm thick on a mirror, with no reflection at its front, absorbs 0.8. With only the radiative loss of a perfect absorber with that gap, a film's efficiency would be 2.1%."]}, "run_times": {"this_property": ["HSE06 single point with band energies (40 atoms, 9 k-points, bands at 7 k-points): 38 s on 32 vCPUs (AMD EPYC).", "r²SCAN single point with independent-particle optics (40 atoms, 18 k-points, 343 bands, k·p interpolation between the k-points): 37 s on 16 vCPUs (AMD EPYC).", "r²SCAN single point with independent-particle optics (40 atoms, 18 k-points, 1 k-point for the optics, 68 empty bands): 33 s on 16 vCPUs (AMD EPYC).", "Together these used 39 vCPU-minutes."]}}